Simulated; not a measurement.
{"formula": "Hf4PdGa", "space_group": "I422", "property": "Bader charges", "method": {"name": "r²SCAN, with Bader's analysis of the density", "program": "our DFT code", "known_error": "In our tests on over 100 crystals, our DFT code's and VASP's mean charges of an element differed by 0.01 e in the median, and by about 0.3 e at most, in perchlorates, where our DFT code's match a calculation with all the electrons."}, "notes": ["A Bader charge is not an oxidation state: in a salt it's usually smaller, and in an alloy it also counts how the atoms share the space.", "Our own script averages the atoms' charges, and gives any maximum of the density on a bond between two like atoms of a non-metal or metalloid to those atoms.", "Electrons between the atoms, as in an electride, count as an atom's unless the density has a maximum there.", "The values leave out spin–orbit coupling."], "values": {"mean_charges_e": {"Hf": 0.79, "Pd": -1.75, "Ga": -1.41}, "mean_basin_volumes_Å3": {"Hf": 18.7, "Pd": 22.2, "Ga": 20.3}}, "structure": {"cell": {"a": 6.665, "c": 5.278}, "sites": [["Hf", "8j", 0.1558, 0.6558, 0.25], ["Pd", "2a", 0, 0, 0], ["Ga", "2b", 0, 0, 0.5]], "relaxed_in": "r²SCAN", "starting_structure": "a calculated one from the Alexandria database"}, "ground_state": {"method": "r²SCAN", "program": "our DFT code", "energy_above_hull_meV_per_atom": 54, "magnetic_order": "none"}, "run_times": {"this_property": ["Our DFT code, r²SCAN single point with Bader charges (6 atoms, 768 k-points): 51 s on 4 vCPUs (Intel Xeon)."]}}